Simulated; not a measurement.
{"formula": "AgCl", "space_group": "Fm-3m", "property": "relaxed structure and ground state", "method": {"name": "r²SCAN+rVV10", "program": "dft", "in_general": "The crystal is relaxed with density functional theory in a plane-wave PAW code, using r²SCAN+rVV10, with spin. That is r²SCAN, a meta-GGA functional, with the nonlocal rVV10 term for dispersion forces. DFT starts from a learned potential's guess (PET-MAD or PET-OMat) where that lies near the starting structure, and from the starting structure too where the guess goes far. A few collinear magnetic orders are tried wherever a moment survives, and the relaxation keeps the starting symmetry unless such an order lowers it. All this is at 0 K, for perfectly ordered crystals, without zero-point energy, spin–orbit coupling or a Hubbard U."}, "structure": {"cell": {"a": 5.499}, "sites": [["Ag", "4a", 0, 0, 0], ["Cl", "4b", 0.5, 0.5, 0.5]], "relaxed_in": "r²SCAN+rVV10", "starting_structure": "a measured one from the Crystallography Open Database", "before_relaxation": {"space_group": "Fm-3m", "cell": {"a": 5.546}, "sites": [["Ag", "4a", 0, 0, 0], ["Cl", "4b", 0.5, 0.5, 0.5]]}}, "values": {"volume_Å3_per_atom": 20.79, "density_g_per_cm3": 5.72, "formation_energy_eV_per_atom": -0.673, "cohesive_energy_eV_per_atom": 2.91, "band_gap_eV": 1.42, "least_direct_gap_eV": 3.6, "magnetic_order": "none"}, "measured": ["Measured at an unlisted temperature: a = 5.546 Å (Hull and Keen, Physical Review B, 1999; COD 9011666). The relaxed volume is 2.5% smaller."], "notes_on_the_results": {"notes": ["Relaxed AgCl: space group Fm-3m, 2 atoms in the primitive cell, 20.79 Å³ per atom, 5.72 g/cm³", "Neighbours: Ag has 6 Cl at 2.75 Å [AgCl₆ octahedron]. Cl has 6 Ag at 2.75 Å. The shortest Ag–Ag distance is 3.89 Å.", "Formation energy: −0.673 eV per atom, from fcc Ag (space group Fm-3m) and Cl₂ molecules.", "Magnetism: no moments survive from a start with parallel spins.", "Band gap (r²SCAN+rVV10): 1.42 eV, indirect, from L to Γ. The least direct gap is 3.60 eV, at a point near k = (0.11, 0.11, 0). Here k is in the reciprocal axes of the conventional cell."]}, "run_times": {"this_calculation": ["r²SCAN+rVV10 single point, 2 runs (2 atoms): 4 s (1,024 k-points) and 9 s (6×6×6 k-mesh, spin-polarised) on 4 vCPUs (Intel Xeon).", "r²SCAN+rVV10 relaxation (2 atoms, 6×6×6 k-mesh, 6 steps): 19 s on 4 vCPUs (Intel Xeon).", "r²SCAN+rVV10 single point with band energies, 6 runs (2 atoms, 6×6×6 k-mesh): from 2 s (bands at 68 k-points) to 8 s (bands at 15 k-points) on 4 vCPUs (Intel Xeon), summing to 23 s.", "Together these used 3.7 vCPU-minutes."]}}